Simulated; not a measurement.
{"formula": "InGaSeS", "space_group": "P-3m1", "property": "band gap under pressure", "method": {"name": "r²SCAN+rVV10, from cells of slightly less and more volume with the shape and atoms relaxed, at 0 K", "program": "dft", "known_error": "In our tests of r²SCAN on nine mostly stiff crystals without moments, the gap's dE/d ln V was on average 1.0 eV from the measured one and its dE/dP 7 meV per GPa, though a soft crystal's error per GPa can be many times that."}, "notes": ["Its molecules, chains or layers are only weakly bound to one another, so the modulus, and any slope per GPa, is rough.", "The remaining notes are on the crystal's structure and ground state.", "The gap in r²SCAN+rVV10 is typically 20 to 30% too narrow, by our tests."], "caution": "Some of these results are doubtful; see the notes after them.", "structure": {"cell": {"a": 3.807, "c": 16.26}, "sites": [["In", "2d", "1/3", "2/3", 0.1681], ["Ga", "2d", "1/3", "2/3", 0.329], ["Se", "2d", "1/3", "2/3", 0.6008], ["S", "2d", "1/3", "2/3", 0.9059]], "relaxed_in": "r²SCAN+rVV10", "starting_structure": "a calculated one, made by putting other elements into a structure from the Materials Project or the Crystallography Open Database and relaxing it with the learned potential PET-OMat"}, "values": {"gap_slope_with_pressure_meV_per_GPa": -17.0, "gap_slope_with_log_volume_eV": 0.47, "least_direct_gap_slope_with_log_volume_eV": 0.47, "hydrostatic_bulk_modulus_GPa": 27.8}, "ground_state": {"method": "r²SCAN+rVV10", "program": "dft", "energy_above_hull_meV_per_atom": 41, "band_gap_eV": 1.27, "magnetic_order": "none"}, "notes_on_the_results": {"notes": ["With 2% less and more volume (steps of 0.02 in ln V), and the shape and atoms relaxed, the pressure changes by +0.62 and −0.49 GPa, which is a bulk modulus of 27.8 GPa. Each 1% of volume changes a by 0.17% and c by 0.66%.", "The r²SCAN+rVV10 gap changes by −9 meV when squeezed and by +10 meV when stretched, so dE/d ln V is 0.47 eV and dE/dP is −17.0 meV per GPa.", "The gap stays direct, so the least direct gap has nearly the same slope.", "A slope of under 1 eV in the volume is within the method's error, so even its sign is unsure."]}, "run_times": {"this_property": ["r²SCAN+rVV10 relaxation in a fixed cell, 7 runs (8 atoms, 225 k-points): from 6 s (1 step) to 11 s (4 steps) on 16 vCPUs (AMD EPYC), summing to 57 s.", "r²SCAN+rVV10 single point with band energies, 3 runs (8 atoms, 72 k-points, bands at 33 k-points): 9 to 11 s each on 4 vCPUs (AMD EPYC), summing to 30 s.", "Together these used 17 vCPU-minutes."]}}